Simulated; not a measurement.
{"film": "amorphous Ga₂O₃", "defect": "one added H", "method": "Plane-wave PAW DFT in VASP 6.6.1, with the potentials In_d, Ga_d_GW, Zn, O and H, at 450 eV, in a periodic amorphous cell of about 72 metal atoms, made self-consistent at the one k-point (¼, ¼, ¼). Each run begins with a rough one in PBEsol, which in a charged cell gives a BRMIX warning, as it starts from neutral atoms. Every run is a single point at a structure that r²SCAN relaxed in our DFT code, in a cell that a learned potential had quenched. A defect's structure is a minimum from a search about one site. It needn't be the lowest there, nor its charge the stable one. The cell has one defect for about 100 O, and a uniform background cancels any charge. Its O are matched to the perfect film's by the least movement, which also names any vacant site, and a distance from the defect is from the nearest of that site and its H. r²SCAN and LAK are meta-GGAs, and HSE06 is a screened hybrid. A shift is a core electron's binding energy, as XPS sees it, less its element's mean in the perfect cell. An initial-state shift has no hole, and is that of the depth of r²SCAN's 1s level, for the metals too. A shift with the hole comes from the cost in total energy of taking an electron from one atom's O 1s, In 3d, Ga 2p or Zn 2p shell and out of the cell, while the valence electrons relax, without spin, and the atoms and the other core electrons are held. That cost less the 1s level's depth is set against its mean over eight O, or two atoms of that metal, drawn at random from the perfect cell, and the difference is added to the initial-state shift. A defect's cell is aligned with the perfect one on the levels of the half of the atoms that lie furthest from the defect. The atoms described are any hydroxyl's O, the nearest metal to any H on metal and, where electrons are trapped, the nearby metal or pair of metals whose spheres gain most s electrons in r²SCAN. Beside an H, those must also match the metals that hold the electrons in our DFT code. If that leaves no O or no metal, the most changed one is added, which is that within 4 Å whose 1s level the defect moves most, up or down. In, Ga and Zn count as bonded to O within 2.65, 2.35 and 2.5 Å, and to H within 2.45, 2.2 and 2.25, and H to O within 1.3.", "film's_making": "The film is modelled by 8 cubic, periodic and stoichiometric cells of 180 atoms, with no surface and no hydrogen of their own. A learned potential cooled each from a melt, at 10 K/ps from 1,900 to 700 K, at no pressure. r²SCAN relaxed the cells to zero pressure, though a cube keeps a shear stress of about 1 GPa, and aged them: it put a vacancy (neutral, and +2) or a proton at each O, or a hydride beside each metal atom, relaxed, undid that and relaxed again, and kept any form that was over 0.04 eV lower with no O–O or metal–metal bond. A wider search can still find lower ones. A sputtered or ALD film isn't made so, and its structure may differ.", "known_errors": "An initial-state shift can have the wrong sign beside a defect: in our first 450 or so defects, r²SCAN's hole added 0.4 to 1.0 eV at a hydroxyl, and took 0.3 to 1.0 eV from a metal with trapped electrons, 0.2 ± 0.1 from a hydride's metal and 0.1 ± 0.2 from an O beside a vacancy. Beside a charged defect that was alone, with no free carriers, the shifts would be roughly 0.2 eV higher for each positive charge and lower for each negative one, which can be 100% of them, and that isn't added. The few drawn atoms leave the zero of the shifts with a hole unsure by about 0.04 eV, or 8% of a shift of 0.5 eV. In five defects' cells, a cutoff of 600 eV or four k-points moved r²SCAN's shifts by at most 0.01 eV, or 2% of their mean size. Between gases, such shifts were within about 5% of those of PySCF with all electrons, though each metal had only two or three gases. No larger cell was tried, and no second code has repeated a film.", "lab_check": "Against hydroxyls' measured O 1s shifts in eight crystalline hydroxides and oxyhydroxides, r²SCAN's were 14% (0.16 eV) off on average, mostly too small, which passes our bar of 25%. LAK's and HSE06's were 12% off. In amorphous InGaZnO₄, ZnGa₂O₄ and ZnAl₂O₄, seven separations of O 1s from a metal's line, less the same in that metal's own oxide, were 92% (0.23 eV) off in r²SCAN, which misses that bar, though the sources themselves scatter by 0.1 to 0.3 eV. The shifts of metal–metal bonds in GaSe and InSe had the right sign and were 33% too small, but are too few for a test. No shift at a vacancy or a hydride was checked.", "series": "XPS shifts: added H atoms in amorphous Ga₂O₃", "cell": {"name": "cell 2, site 148", "atoms_with_no_defect": "Ga72 O108", "side_Å": 12.88, "film's_density_g/cm³": 5.26}, "charge": "+1", "hydrogen_is": "a hydroxyl", "atoms_within_4_Å_of_the_defect_or_described_below,_by_their_numbers_in_this_cell,_xyz_in_Å": "H 180: 0.00 0.00 0.00; O 151: -0.65 0.08 -0.71; O 109: 0.79 -2.18 -0.20; Ga 49: -0.17 1.60 -1.74; O 95: -0.06 -0.85 2.40; Ga 19: -2.59 -0.17 0.18; Ga 20: -0.83 -2.22 -1.18; O 124: -2.05 0.96 1.50; O 160: 1.42 2.10 -1.05; O 148: -2.26 -1.98 -0.02; Ga 24: 0.66 -2.52 1.67; O 104: 1.79 1.47 2.18; O 94: 2.49 -0.35 -1.95; Ga 26: 3.06 1.11 -0.81; Ga 62: 1.49 -0.10 3.05; Ga 68: 2.45 -2.03 -1.22; Ga 0: -1.58 -0.05 3.04; O 143: -3.15 0.33 -1.58; O 93: -1.39 -1.70 -2.86; O 130: -1.56 2.85 -1.68; O 89: 2.31 -1.66 2.37; Ga 52: 0.44 2.70 2.58; O 88: -0.68 1.19 -3.52; O 87: 3.79 0.33 0.79", "about_this_form": ["The film doesn't go back once this defect is undone, so its changes include a lasting rearrangement."], "atoms": [{"line": "O 1s of atom 151", "is": "a hydroxyl's O", "neighbours_(and_how_many_O_each_metal_has)": "Ga at 1.90 Å (4 O), Ga at 2.15 Å (5 O); H at 0.970 Å", "from_the_defect_Å": 0.97, "in_the_perfect_film": "Ga at 1.83 Å (4 O), Ga at 1.90 Å (5 O), Ga at 1.99 Å (5 O)", "moved_from_there_Å": 0.2, "initial-state_shift_in_r²SCAN_eV": 1.19, "of_which_the_change_from_the_perfect_film_eV": 1.48, "shift_with_the_hole_eV": {"r²SCAN": 1.81, "LAK": 1.92, "HSE06": 1.82}}, {"line": "Ga 2p of atom 49", "is": "the most changed metal within 4 Å", "neighbours": "O at 1.80, 1.87, 1.89 and 1.90 Å; nearest metal Ga at 2.94 Å", "from_the_defect_Å": 2.37, "in_the_perfect_film": "O at 1.81, 1.83, 1.89 and 1.93 Å; nearest metal Ga at 2.98 Å", "moved_from_there_Å": 0.14, "initial-state_shift_in_r²SCAN_eV": 0.42, "of_which_the_change_from_the_perfect_film_eV": 0.39, "shift_with_the_hole_eV": {"r²SCAN": 0.42, "LAK": 0.43, "HSE06": 0.44}}], "other_atoms_within_4_Å": {"columns": "the atom (and its neighbours), its distance from the defect in Å, its initial-state shift in r²SCAN, and the change in that from the perfect film, in eV", "rows": ["O 109 (Ga3) 2.32 0.44 0.29", "O 95 (Ga3) 2.55 0.17 0.15", "Ga 19 (5 O) 2.60 0.38 0.30", "Ga 20 (4 O, was 5 O) 2.65 0.43 0.25", "O 124 (Ga3) 2.72 0.25 0.12", "O 160 (Ga3) 2.74 -0.02 0.13", "O 148 (Ga3) 3.01 0.46 0.34", "Ga 24 (5 O) 3.10 -0.07 0.09", "O 104 (Ga3) 3.17 0.24 0.00", "O 94 (Ga3) 3.18 0.11 0.06", "Ga 26 (5 O) 3.35 -0.15 0.02", "Ga 62 (4 O) 3.39 0.10 0.03", "Ga 68 (4 O) 3.41 -0.04 0.09", "Ga 0 (5 O) 3.43 -0.07 0.06", "O 143 (Ga4) 3.54 0.93 0.12", "O 93 (Ga3, was Ga4) 3.61 0.19 -0.42", "O 130 (Ga3) 3.66 0.12 0.15", "O 89 (Ga4) 3.70 0.15 0.02", "Ga 52 (4 O) 3.76 0.07 0.06", "O 88 (Ga3) 3.77 0.66 0.19", "O 87 (Ga3) 3.88 -0.21 -0.02"]}, "initial-state_shifts_in_r²SCAN_of_the_cell's_107_O_other_than_a_hydroxyl's": {"mean_change_from_the_perfect_film_of_the_13_within_4_Å_eV": 0.09, "greatest_eV": {"here": 1.21, "at_the_same_sites_in_the_perfect_film": 0.86}, "number_over_+0.8_eV": {"here": 2, "at_the_same_sites_in_the_perfect_film": 2}}, "rough_addition_to_the_shifts_beside_the_defect_if_it_were_alone,_with_no_background_or_free_carriers,_as_a_point_charge_in_the_film's_calculated_static_permittivity_eV": 0.23, "mean_seconds_for_one_hole_on_16_vCPUs,_with_the_last_two_starting_from_r²SCAN's_orbitals": {"the start in PBEsol": 294, "r²SCAN": 383, "LAK": 394, "HSE06": 2627}, "run_times": ["r²SCAN ground state, with core levels and field gradients, in VASP, 2 runs (180 to 181 atoms): 594 to 740 s each on 16 vCPUs (AMD EPYC).", "single points with a core hole in r²SCAN, then LAK, then HSE06, in VASP, 2 runs (181 atoms): 3,131 to 4,267 s each on 16 vCPUs (AMD EPYC, Intel Xeon).", "LAK ground state, with core levels and field gradients, in VASP (181 atoms): 752 s on 16 vCPUs (Intel Xeon).", "HSE06 ground state, with core levels and field gradients, in VASP (181 atoms): 2,585 s on 16 vCPUs (Intel Xeon)."]}